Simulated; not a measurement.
{"formula": "Rb2NaBP2", "space_group": "C2/m", "property": "band gap", "method": {"name": "HSE06, without phonons or spin–orbit coupling, but for the values that name the coupling", "program": "dft", "known_error": "In our tests on 150 semiconductors to which it gave 1 to 4 eV, HSE06 missed the measured gap by 0.3 eV on average, and was up to about 1 eV too narrow in ionic ones."}, "notes": ["Coordinates of k are in the reciprocal axes of the conventional cell."], "values": {"band_gap_eV": 2.51, "gap_type": "indirect", "valence_top_at": "zone-boundary point k = (1, 0, 0)", "conduction_bottom_at": "zone-boundary point k = (0.5, 0.5, −0.5)", "least_direct_gap_eV": 2.62, "least_direct_gap_at": "Γ", "band_gap_with_spin_orbit_eV": 2.51}, "structure": {"cell": {"a": 12.44, "b": 5.136, "c": 12.42, "beta": 119.77}, "sites": [["Rb", "4i", 0.0849, 0, 0.404], ["Rb", "4i", 0.3335, 0, 0.8242], ["Na", "4i", 0.3375, 0, 0.1289], ["B", "2a", 0, 0, 0], ["B", "2d", 0, 0.5, 0.5], ["P", "4i", 0.0826, 0, 0.9177], ["P", "4i", 0.3498, 0, 0.3679]], "relaxed_in": "r²SCAN+rVV10", "starting_structure": "a calculated one from the Open Quantum Materials Database"}, "ground_state": {"method": "r²SCAN+rVV10", "program": "dft", "energy_above_hull_meV_per_atom": 0, "band_gap_eV": 2.11, "magnetic_order": "none"}, "notes_on_the_results": {"notes": ["Spin–orbit coupling doesn't change the gap in r²SCAN on this structure, and so is taken not to change HSE06's."]}, "run_times": {"this_property": ["HSE06 single point with band energies (12 atoms, 30 k-points, bands at 5 k-points): 17 s on 16 vCPUs (AMD EPYC).", "r²SCAN single point, 2 runs (12 atoms): 7 s (30 k-points) and 14 s (128 k-points) on 4 vCPUs.", "r²SCAN single point with band energies (12 atoms, 30 k-points, bands at 77 k-points): 6 s on 16 vCPUs (AMD EPYC).", "r²SCAN single point with band energies, 2 runs (12 atoms, 30 k-points): 6 s (bands at 15 k-points) and 14 s (bands at 32 k-points) on 4 vCPUs (Intel Xeon).", "r²SCAN+SOC single point with band energies (12 atoms, 30 k-points, with a search for the band edges over many further k-points): 11 s on 16 vCPUs (AMD EPYC).", "Together these used 12 vCPU-minutes.", "Of these, the runs added for a study of the band edges with spin–orbit coupling (methods run: r²SCAN, r²SCAN+SOC) used 7.3 vCPU-minutes.", "A calculation may also rest on runs that weren't added for it."]}}